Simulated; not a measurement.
{"formula": "CuMgInTe3", "space_group": "Cm", "property": "self-trapping of a carrier as a small polaron", "of": {"carrier": "hole"}, "method": {"name": "r²SCAN+rVV10 supercell at one k-point, searched from several distortions in PBEsol, with the carrier's self-interaction avoided by taking its energy from an orbital of the distorted, neutral cell and its forces from a run with a twentieth of it, and corrected for the cell's size", "program": "VASP 6.6.1, with our DFT code for the permittivities, and pydefect 0.10.1 for the correction", "known_error": "In 34 cases in oxides and halides, of which only three were free holes, it agreed with measurement on whether a carrier traps itself."}, "notes": ["A starting distortion around a single atom was calculated for Cu and Te, and for no other element.", "Only a few of the crystal's bonds and sites were distorted, so a trap elsewhere isn't ruled out.", "The values leave out spin–orbit coupling.", "The remaining notes are on the crystal's structure and ground state.", "r²SCAN+rVV10 puts Cu's and Ag's filled d levels too high, so such a compound's gap is typically 0.6 to 1.1 eV too narrow, and can close.", "With spin–orbit coupling a gap in r²SCAN+rVV10 is usually too narrow, so it needn't be nearer the real one than the gap without."], "values": {"trapping_energy_eV": 0.0}, "structure": {"cell": {"a": 14.748, "b": 4.443, "c": 6.277, "beta": 115.18}, "sites": [["Cu", "2a", 0, 0, 0], ["Mg", "2a", 0.3384, 0, 0.3245], ["In", "2a", 0.6631, 0, 0.6373], ["Te", "2a", 0.1572, 0, 0.9131], ["Te", "2a", 0.4985, 0, 0.2042], ["Te", "2a", 0.8448, 0, 0.5957]], "relaxed_in": "r²SCAN+rVV10", "starting_structure": "a calculated one, made by putting other elements into a structure from the Materials Project or the Crystallography Open Database and relaxing it with the learned potential PET-OMat"}, "ground_state": {"method": "r²SCAN+rVV10", "program": "our DFT code", "energy_above_hull_meV_per_atom": 27, "magnetic_order": "none"}, "notes_on_the_results": {"notes": ["The supercell has 48 atoms, and its images lie 10.9 Å apart. In that cell, at one mean-value k-point, away from Γ, VASP relaxed six starting distortions with PBEsol, and then with r²SCAN+rVV10 the lowest that stayed localised and the likeliest that didn't. In r²SCAN+rVV10, at that k-point, the undistorted cell's highest filled orbital is 59% on Cu and 39% on Te, counting only what lies within spheres about the atoms.", "No self-trapped hole was found. Held on and around one Cu (one with 4 Te neighbours), it costs 0.32 eV more than a free hole at the valence-band top, and is on the verge of spreading out. So the trapping energy is given as 0. A large polaron, wider than the cell, isn't ruled out."]}, "run_times": {"this_property": ["Our DFT code, r²SCAN single point, 2 runs (6 atoms): 12 s (48 k-points) and 22 s (192 k-points) on 4 vCPUs (AMD EPYC).", "Our DFT code, r²SCAN single point with band energies, 2 runs (6 atoms, 135 k-points): 18 s (bands at 22 k-points) and 35 s (bands at 164 k-points) on 4 vCPUs (AMD EPYC).", "Our DFT code, r²SCAN DFPT Γ-point phonons, permittivity and Born charges with their ground state (6 atoms, 135 k-points, further k-points of its own for the field's response): 4.6 min on 4 vCPUs (Intel Xeon 6975P-C).", "pydefect, finite-size charge corrections, 8 runs: 2 to 3 s each on 4 vCPUs (Intel Xeon), summing to 21 s."]}}